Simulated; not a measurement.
{"formula": "SrTeSe2", "space_group": "P1", "property": "refractive index and optical absorption", "method": {"name": "r²SCAN+rVV10 by independent particles, moved to HSE06's gap, without excitons, local fields, phonons or spin–orbit coupling", "program": "dft", "known_error": "In our tests on 54 crystals with direct gaps over 1.2 eV, it missed the refractive index measured below the gap by 3% on average, while Abbe numbers were about a quarter too high, and absorption near the edge was often only half the measured."}, "notes": ["Local fields, which are strong in a molecule or a molecular ion, would lower the index most along its bonds, and can halve the birefringence. If p, d or f levels of Te form a band edge, spin–orbit coupling mixes them, which can brighten a weak or forbidden transition, though not one that parity forbids, and can shrink the spread between polarisations.", "The remaining notes are on the crystal's structure and ground state.", "Without spin–orbit coupling, a narrow gap in r²SCAN+rVV10 of a compound of Sb, Te, Hg or Tl can be too wide as well as too narrow."], "values": {"refractive_index_at_long_wavelengths": 3.5, "electronic_permittivity": 12.3, "refractive_index_at_589_nm": 3.26, "refractive_index_at_589_nm_by_polarisation": {"at 34° from a": 2.06, "at 45° from c": 3.2, "at 34° from b": 4.19}, "birefringence_at_long_wavelengths": 1.395, "birefringence_at_589_nm": 2.126, "abbe_number": null, "onset_of_direct_absorption_at_1_per_μm_eV": 1.2, "onset_above_band_gap_eV": 0.29, "onset_of_direct_absorption_at_10_per_μm_eV": 1.36, "direct_absorption_at_589_nm_per_μm": 35, "efficiency_of_an_ideal_solar_cell_0.5_μm_thick_by_direct_absorption_percent": 22.8}, "structure": {"cell": {"a": 4.307, "b": 7.405, "c": 7.822, "alpha": 89.13, "beta": 72.47, "gamma": 85.74}, "sites": [["Sr", "1a", 0, 0, 0], ["Sr", "1a", 0.1946, 0.4935, 0.5734], ["Te", "1a", 0.5995, 0.043, 0.5401], ["Te", "1a", 0.7238, 0.5649, 0.0731], ["Se", "1a", 0.3673, 0.8219, 0.2735], ["Se", "1a", 0.5665, 0.7564, 0.7433], ["Se", "1a", 0.5929, 0.2614, 0.8081], ["Se", "1a", 0.8794, 0.3356, 0.2922]], "relaxed_in": "r²SCAN+rVV10", "starting_structure": "a calculated one from the Alexandria database"}, "ground_state": {"method": "r²SCAN+rVV10", "program": "dft", "energy_above_hull_meV_per_atom": 68, "magnetic_order": "none"}, "notes_on_the_results": {"notes": ["Every transition is moved up by 0.38 eV, which makes the least direct gap 1.16 eV, as in HSE06. The band gap in HSE06 is 0.91 eV, and without phonons nothing is absorbed between the two.", "The transition across r²SCAN+rVV10's least direct gap, at Γ, is weak: its Kane energy 2|p|²/m is 0.14 eV, as a mean over polarisations. The first transition at that point whose mean Kane energy is 1 eV or more lies 0.29 eV higher.", "Some polarisation reaches 1 per μm at 1.19 eV, and at 1.32 eV all of them do, a spread of 0.13 eV. The first polarisation lies at 34° from b and the last at 35° from a, 81° apart.", "Up to 8 eV, the mean ε₂, smoothed by 0.1 eV, has peaks of 15 at 1.7 eV and 7.0 at 6.7 eV.", "Light of 589 nm lies above the direct gap, so the index there is the real part of a complex one, which we haven't tested and which can change fast with the wavelength. The mean index doesn't rise from 656 nm to 486, where it is 3.55 and 3.05, so it has no Abbe number.", "Sunlight (AM1.5G) offers 52.1 mA/cm² above the band gap of 0.91 eV, of which a film 500 nm thick on a mirror, with no reflection at its front, absorbs 40.0 by direct transitions. With only the radiative loss of a perfect absorber with that gap, a film's efficiency would be 22.8%.", "The onsets share the error of HSE06's gap. In our tests on 27 semiconductors to which it gave under 1 eV, HSE06 missed the measured gap by 0.2 eV on average."]}, "run_times": {"this_property": ["HSE06 single point with band energies (8 atoms, 72 k-points, bands at 9 k-points): 39 s on 16 vCPUs (Intel Xeon).", "r²SCAN+rVV10 single point with independent-particle optics (8 atoms, 144 k-points, 111 bands, k·p interpolation between the k-points): 59 s on 16 vCPUs (Intel Xeon).", "r²SCAN+rVV10 single point with independent-particle optics (8 atoms, 144 k-points, 1 k-point for the optics, 24 empty bands): 43 s on 16 vCPUs (Intel Xeon).", "Together these used 38 vCPU-minutes."]}}